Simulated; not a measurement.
{"formula": "Li2NiO3", "space_group": "C2/m", "property": "electronic permittivity and Born charges", "method": {"name": "HSE06 perturbation theory, with the ions held, on the structure from r²SCAN+U (U = 2.4 eV on Ni)", "program": "dft", "known_error": "In our tests of HSE06 on 19 crystals without moments, the electronic permittivity was typically 2% from the measured one, and at worst 35% too low."}, "notes": ["The indices and the reflectance, at normal incidence, hold well below the gap and above the vibrations, and the polarisability is by Clausius and Mossotti's relation. A single permittivity is a mean over directions, and the single index and the reflectance follow from the mean electronic permittivity. The principal indices are listed lowest first, and the birefringence is their spread.", "Tensors have x along a and y in the plane of a and b, and a Born tensor is that of the atom at its site's listed position, with a row for each direction of the field. An element's sites are numbered in the structure's order.", "The structure's stability wasn't tested in HSE06.", "The remaining notes are on the crystal's structure and ground state.", "In a compound of low-spin Fe, Co or Ni without moments, the gap in r²SCAN+U can be too wide as well as too narrow."], "values": {"electronic_permittivity": 5.93, "refractive_index": 2.44, "principal_refractive_indices": [2.028, 2.598, 2.632], "birefringence": 0.604, "reflectance_below_the_gap": 0.175, "electronic_polarisability_Å3_per_formula_unit": 7.01, "electronic_permittivity_tensor": [[6.93, 0, 0], [0, 6.75, 0], [0, 0, 4.11]], "born_charges_e": [{"site": "Li1", "mean": 1.37, "tensor": [[0.68, 0, 0.24], [0, 1.66, 0], [0.07, 0, 1.76]]}, {"site": "Li2", "mean": 1.06, "tensor": [[1.41, 0, 0.02], [0, 1.42, 0], [-0.01, 0, 0.37]]}, {"site": "Li3", "mean": 1.37, "tensor": [[1.43, 0, -0.1], [0, 0.92, 0], [-0.03, 0, 1.76]]}, {"site": "Ni", "mean": 2.6, "tensor": [[3.44, 0, -0.02], [0, 3.37, 0], [0.01, 0, 0.98]]}, {"site": "O1", "mean": -1.78, "tensor": [[-1.37, 0, -0.87], [0, -2.64, 0], [-0.4, 0, -1.33]]}, {"site": "O2", "mean": -1.7, "tensor": [[-2.27, -0.59, 0.43], [-0.47, -1.6, -0.7], [0.19, -0.34, -1.24]]}]}, "structure": {"cell": {"a": 4.838, "b": 8.369, "c": 4.943, "beta": 109.28}, "sites": [["Li", "2a", 0, 0, 0], ["Li", "2d", 0, 0.5, 0.5], ["Li", "4g", 0, 0.3374, 0], ["Ni", "4h", 0, 0.1669, 0.5], ["O", "4i", 0.2185, 0, 0.725], ["O", "8j", 0.2469, 0.1787, 0.2781]], "relaxed_in": "r²SCAN+U (U = 2.4 eV on Ni)", "starting_structure": "a calculated one from the Materials Project"}, "ground_state": {"method": "r²SCAN+U", "program": "dft", "energy_above_hull_meV_per_atom": 0, "magnetic_order": "none"}, "run_times": {"this_property": ["HSE06 single point (12 atoms, 60 k-points): 13 s on 16 vCPUs (AMD EPYC).", "HSE06 DFPT permittivity and Born charges with their ground state (12 atoms, 60 k-points, further k-points of its own for the field's response): 32 s on 16 vCPUs (AMD EPYC).", "Together these used 12 vCPU-minutes."]}}